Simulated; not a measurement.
{"formula": "NaAl11O17", "space_group": "P6_3/mmc", "property": "the elastic constants, and the bulk, shear and Young's moduli, in a hybrid", "method": {"name": "small strains in a hybrid, starting from the crystal as relaxed in HSEsol", "program": "dft", "run_in": "HSEsol", "as_run": ["The DFT code strained the relaxed crystal in HSEsol. Its stresses are corrected for a coarse k-mesh by runs of r²SCAN."], "in_general": "The crystal is strained slightly along each independent direction, in the hybrid that relaxed it and its own magnetic order. Each cell's atoms are relaxed on a coarse k-mesh, and r²SCAN's change of stress on a fine one corrects for that, except in a magnetic or correlated insulator, or where a strain nearly closes r²SCAN's gap. The moduli are Hill's means at 0 K. The DFT code relaxes the crystal and each strained cell's atoms, and gives the stresses. Our own scripts combine them and fit the constants.", "caveats": ["Real β-alumina has extra Na and O, disordered in its conducting planes. This is the ideal NaAl₁₁O₁₇."]}, "notes": ["The DFT code strained the relaxed crystal in HSEsol. Its stresses are corrected for a coarse k-mesh by runs of r²SCAN."], "caution": "Some of these results are doubtful; see the notes after them.", "structure": {"cell": {"a": 5.563, "c": 22.454}, "sites": [["Na", "2c", "1/3", "2/3", 0.25], ["Al", "2a", 0, 0, 0], ["Al", "4f", "1/3", "2/3", 0.525], ["Al", "4f", "1/3", "2/3", 0.6753], ["Al", "12k", 0.1674, 0.3348, 0.1065], ["O", "2d", "1/3", "2/3", 0.75], ["O", "4e", 0, 0, 0.1413], ["O", "4f", "1/3", "2/3", 0.0552], ["O", "12k", 0.157, 0.314, 0.5498], ["O", "12k", 0.4968, 0.9936, 0.1457]], "relaxed_in": "HSEsol", "starting_structure": "a calculated one from the Materials Project"}, "values": {"bulk_modulus_in_GPa": null, "shear_modulus_in_GPa": null, "Young's_modulus_in_GPa": null}, "notes_on_the_results": {"notes": ["Stiffness: a strain of about 1% moves atoms by up to 0.16 Å, too far for the stresses to be taken as linear in it, so there are no reliable elastic constants. The crystal is very soft along that motion, or unstable.", "A linear fit to the stresses all the same gives, in GPa, C₁₁ = 355, C₁₂ = 139, C₁₃ = 73.5, C₃₃ = 280, C₄₄ = 40.8 (atoms relaxed under strains of about 1%, x along a and y in the plane of a and b). Hill's mean of those gives a bulk modulus of 171 GPa and a shear modulus of 75.6 GPa. These numbers may be far off, and don't count as results."]}, "run_times": {"this_calculation": ["r²SCAN relaxation in a fixed cell for the elastic constants, 5 runs (58 atoms, 54 k-points): from 33 s (5 steps) to 98 s (7 steps) on 16 vCPUs (Intel Xeon), summing to 5.6 min.", "HSEsol relaxation in a fixed cell for the elastic constants, 4 runs (58 atoms, 4 k-points): from 1.9 min (4 steps) to 9.1 min (9 steps) on 16 vCPUs, summing to 19 min.", "r²SCAN single point for the elastic constants, 4 runs (58 atoms, 4 k-points): 14 to 19 s each on 4 vCPUs (Intel Xeon), summing to 65 s.", "r²SCAN single point for the elastic constants, 4 runs (58 atoms, 54 k-points): 15 to 20 s each on 16 vCPUs, summing to 69 s.", "Together these used 6.8 vCPU-hours."]}}